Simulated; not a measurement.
{"property": "energy of a planar fault", "host": "BeTe", "host_structure": "zinc-blende", "fault": "extrinsic stacking fault on (1 1 1)", "series": ["The extrinsic stacking fault on (1 1 1) in zinc-blende crystals", "Planar faults in zinc-blende BeTe"], "definition": "The energy is the excess over the perfect crystal, for each unit of the fault's area.", "method": "r²SCAN, with plane waves and PAW, in a periodic cell of 32 atoms with no vacuum, and one fault in its 52 Å. The stacking defines the structure, so none was searched for. The atoms and the cell relaxed along the normal, keeping the threefold symmetry. The plane waves faded out smoothly about a cutoff of 300 eV, with Gaussian smearing of 0.01 eV, and energies are taken to zero width. It was relaxed on 7×7×1 k-points, and its energy is on 12×12×1. The DFT code's search for lower electronic states ran on each final structure, and included magnetic ones. HSE06, PBEsol and LDA repeated it as single points on r²SCAN's structures, at 300, 300 and 300 eV. The structures were scaled by 0.991 for PBEsol and 0.982 for LDA, which brings the pure host to that functional's own volume. HSE06 took the coarser mesh, and its energies add r²SCAN's change from that to the finer one. TASK gave band edges alone. There is no spin–orbit coupling, and no vibration or temperature. Neighbours are listed out to 2.99 Å, or to 1.22 times the nearest one's distance if that is more.", "known_errors": "Against measured intrinsic, I2 and single Shockley faults in 20 semiconductors, the median error was 10% (6 mJ/m²) in r²SCAN, 11% in HSE06, 18% in PBEsol and 29% in LDA. r²SCAN missed by a factor of 1.7 to 4.6 in ZnO, where it was low, and in GaN, InN, BeO, ZnS and ZnSe, where it was high. Other stackings' energies weren't checked. Cells half as long again moved 14 faults' energies by 1.2 mJ/m² (0.5%) on average, and at most by 9 (2.5%).", "fault_energy_mJ_per_m2": {"r2SCAN": 23.9, "HSE06": 23.6, "PBEsol": 10.9, "LDA": 11.0}, "agreement": "The methods agree on the sign. They span 13, or 75% of their mean size.", "band_edges": {"about": "These are one-electron levels of the repeated cell, with no exciton. Each shift is from the perfect crystal's edge, aligned by the atoms' potentials midway between faults, and a narrowing over the gap means that the bands overlap. r²SCAN looked for the edges at the crystal's valleys and along lines of the plane's zone, and the other functionals took its best k-points, which are in the cell's first two reciprocal vectors. A share is a level's within 6 Å of a fault's middle, where 25% of the atoms lie. A level that the fault binds weakly or repels depends on the faults' spacing, and on the field that their steps of potential leave between them. A shift away from the gap comes from the repetition, and a lone fault has none. Against 12 measured falls of an exciton's energy at stacking faults, HSE06's narrowing had a median error of 23% (0.03 eV). It was within 15% for six of seven faults in 4H-SiC and 78% too large for the (4,1) fault, and 31 to 52% too small in GaN, ZnO and GaAs. Other boundaries' levels weren't checked. Cells half as long again moved five narrowings by 0.02 eV (14%) on average, and more than doubled 3C-SiC's, which is polar.", "HSE06": {"perfect_gap_eV": 2.69, "narrowing_eV": -0.015, "last_filled_level": {"shift_eV": 0.018, "share_near_a_fault": 0.46, "k_in_the_plane": [0.0, 0.0]}, "first_empty_level": {"shift_eV": 0.033, "share_near_a_fault": 0.04, "k_in_the_plane": [0.5, 0.0]}}, "r2SCAN": {"perfect_gap_eV": 2.376, "narrowing_eV": -0.015, "last_filled_level": {"shift_eV": 0.016, "share_near_a_fault": 0.45, "k_in_the_plane": [0.0, 0.0]}, "first_empty_level": {"shift_eV": 0.032, "share_near_a_fault": 0.05, "k_in_the_plane": [0.5, 0.0]}}, "TASK": {"perfect_gap_eV": 3.165, "narrowing_eV": -0.017, "last_filled_level": {"shift_eV": 0.014, "share_near_a_fault": 0.44, "k_in_the_plane": [0.0, 0.0]}, "first_empty_level": {"shift_eV": 0.032, "share_near_a_fault": 0.04, "k_in_the_plane": [0.5, 0.0]}}, "agreement_on_the_narrowing": "The methods agree on the sign. They span 0.002, or 13% of their mean size."}, "rise_in_an_electron's_potential_energy_across_the_fault_towards_the_cation_face_eV": {"r2SCAN": -0.042, "HSE06": -0.041, "PBEsol": -0.046, "LDA": -0.051}, "at_the_fault_r2SCAN": {"energy_for_each_cell_of_the_plane_meV": 20.7, "area_of_that_cell_ang2": 13.86, "on_the_coarser_mesh_mJ_per_m2": 24.0, "expansion_along_the_normal_ang": 0.039, "before_relaxing_mJ_per_m2": 25.8, "layers_by_cubic_or_hexagonal_stacking": "ccccccchchcccccc", "nearest_inequivalent_atoms": [{"element": "Te", "height_ang": -5.33, "stacking": "cubic", "neighbours_ang": "4 Be at 2.451", "bader_charge_e": -1.56}, {"element": "Be", "height_ang": -4.51, "stacking": "hexagonal", "neighbours_ang": "3 Te at 2.452, 1 Te at 2.465", "bader_charge_e": 1.56}, {"element": "Te", "height_ang": -2.04, "stacking": "hexagonal", "neighbours_ang": "3 Be at 2.452, 1 Be at 2.465", "bader_charge_e": -1.56}, {"element": "Be", "height_ang": -1.22, "stacking": "cubic", "neighbours_ang": "1 Te at 2.446, 3 Te at 2.452", "bader_charge_e": 1.56}, {"element": "Te", "height_ang": 1.22, "stacking": "cubic", "neighbours_ang": "1 Be at 2.446, 3 Be at 2.451", "bader_charge_e": -1.56}, {"element": "Be", "height_ang": 2.04, "stacking": "hexagonal", "neighbours_ang": "3 Te at 2.451, 1 Te at 2.465", "bader_charge_e": 1.56}, {"element": "Te", "height_ang": 4.51, "stacking": "hexagonal", "neighbours_ang": "3 Be at 2.452, 1 Be at 2.465", "bader_charge_e": -1.56}, {"element": "Be", "height_ang": 5.33, "stacking": "cubic", "neighbours_ang": "1 Te at 2.447, 3 Te at 2.452", "bader_charge_e": 1.56}]}, "perfect_crystal_r2SCAN": {"space_group": "F-43m (216)", "unstrained_cell_to_which_the_indices_refer": {"a_ang": 5.658, "b_ang": 5.658, "c_ang": 5.658, "alpha": 90.0, "beta": 90.0, "gamma": 90.0}, "bulk_modulus_at_fixed_shape_and_sites_GPa": 59, "unstrained_gap_eV": 2.38, "atoms": [{"element": "Te", "neighbours_ang": "4 Be at 2.450", "bader_charge_e": -1.56}, {"element": "Be", "neighbours_ang": "4 Te at 2.450", "bader_charge_e": 1.56}]}, "structure_r2SCAN": {"space_group": "P3m1 (156)", "cell_ang": [[4.001, 0.0, 0.0], [2.0, 3.465, 0.0], [0.0, 0.0, 52.307]], "atoms_ang": ["Be 0.000 0.000 -0.019", "Te 0.000 0.000 2.431", "Be 4.001 2.310 3.248", "Te 4.001 2.310 5.698", "Be 2.000 1.155 6.515", "Te 2.000 1.155 8.965", "Be 0.000 0.000 9.781", "Te 0.000 0.000 12.231", "Be 4.001 2.310 13.048", "Te 4.001 2.310 15.498", "Be 2.000 1.155 16.315", "Te 2.000 1.155 18.764", "Be 0.000 0.000 19.581", "Te 0.000 0.000 22.030", "Be 4.001 2.310 22.851", "Te 4.001 2.310 25.316", "Be 0.000 0.000 26.138", "Te 0.000 0.000 28.585", "Be 2.000 1.155 29.406", "Te 2.000 1.155 31.870", "Be 0.000 0.000 32.692", "Te 0.000 0.000 35.139", "Be 4.001 2.310 35.956", "Te 4.001 2.310 38.406", "Be 2.000 1.155 39.222", "Te 2.000 1.155 41.672", "Be 0.000 0.000 42.489", "Te 0.000 0.000 44.939", "Be 4.001 2.310 45.756", "Te 4.001 2.310 48.206", "Be 2.000 1.155 49.022", "Te 2.000 1.155 51.472"]}, "run_times": ["r²SCAN relaxation of the perfect crystal, in the DFT code (2 atoms): 7 s on 8 vCPUs (AMD EPYC).", "r²SCAN relaxation of a fault, with single points of it and of the perfect crystal, in the DFT code (32 atoms): 165 s on 16 vCPUs (Intel Xeon).", "HSE06 single points on r²SCAN's structures, in the DFT code (32 atoms): 543 s on 16 vCPUs (Intel Xeon).", "PBEsol search for the perfect crystal's volume, in the DFT code (2 atoms): 5 s on 8 vCPUs (AMD EPYC).", "PBEsol single points on r²SCAN's structures, in the DFT code (32 atoms): 100 s on 16 vCPUs (Intel Xeon Platinum 8488C).", "LDA search for the perfect crystal's volume, in the DFT code (2 atoms): 4 s on 8 vCPUs (AMD EPYC).", "LDA single points on r²SCAN's structures, in the DFT code (32 atoms): 61 s on 16 vCPUs (Intel Xeon).", "TASK single points on r²SCAN's structures, in the DFT code (32 atoms): 673 s on 16 vCPUs (AMD EPYC)."]}